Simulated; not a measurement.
{"formula": "Pd8Al21", "space_group": "I4_1/a", "property": "surface energy and work function", "of": {"face": "(1 0 0)", "terminations": ["Al, with Al at 0.12 Å and Al at 0.23 Å beneath it as cut", "Al, with Al at 0.22 Å and PdAl3 at 0.48 Å beneath it as cut"]}, "method": {"name": "r²SCAN on a slab", "program": "dft", "known_error": "In our r²SCAN tests, work functions were 0.2 eV too low on average and up to 0.7 (37 faces of 16 crystals), and five elements' mean surface energies within 21% of measurement; compounds' are untested."}, "notes": ["The surface stress is rough: in our test on one face of a metal, it went from 0.8 to 1.9 N/m with the mesh and the thickness.", "The cut breaks 31.7 Al–Al (2.67 to 3.20 Å) and 20.2 Pd–Al (2.56 to 2.73 Å) bonds per nm², for the two new faces together.", "The slab's two sides differ, so its energy and stress are their means, and any pair of numbers is in the order of the terminations.", "The slab is bare and stoichiometric. A learned potential (PET-OMat) chose its cut and starting positions, from which r²SCAN relaxed it, with its middle held. A reconstruction may have been missed, and no other thickness was tried."], "caution": "Some of these results are doubtful; see the notes after them.", "structure": {"origin_choice": 2, "cell": {"a": 12.979, "c": 10.684}, "sites": [["Pd", "16f", 0.0933, 0.1195, 0.9694], ["Pd", "16f", 0.0999, 0.4635, 0.6688], ["Al", "4a", 0, 0.25, 0.125], ["Al", "16f", 0.0088, 0.4679, 0.145], ["Al", "16f", 0.054, 0.1608, 0.7249], ["Al", "16f", 0.0711, 0.1565, 0.3524], ["Al", "16f", 0.0865, 0.498, 0.4267], ["Al", "16f", 0.2105, 0.032, 0.1493]], "relaxed_in": "r²SCAN", "starting_structure": "a calculated one from the Materials Project", "slab": {"atoms": 116, "thickness_A": 13.0, "surface_cell": {"a": 10.68, "b": 12.98, "gamma": 90.0}}}, "values": {"mean_surface_energy_J_per_m2": 1.27, "work_function_eV": [4.16, 4.35], "mean_tensile_surface_stress_averaged_over_directions_N_per_m": 1.8, "outer_atoms_move_out_from_slab_middle_A": [{"Al": -0.2}, {"Al": -0.24}]}, "ground_state": {"method": "r²SCAN", "program": "dft", "energy_above_hull_meV_per_atom": 0, "magnetic_order": "none"}, "notes_on_the_results": {"notes": ["Relaxing forms new Al–Al bonds of 2.74 Å in place of severed ones.", "It moves Al atoms by up to 1.4 Å, so the values are of a face that has rearranged, and may no longer end as it was cut.", "Another cut of this face gives 1.31 J/m², as the mean of its two sides.", "Another cut of this face gives 1.34 J/m²."]}, "run_times": {"this_property": ["The learned potential PET-OMat, first guess at the structure, which DFT may not use (58 atoms): 13 s on 4 vCPUs (Intel Xeon).", "The learned potential PET-OMat, screening and relaxations of candidate slabs, 8 runs: from 7 s (at most 112 atoms) to 13 min (at most 200 atoms, 12 faces) on 16 vCPUs, summing to 19 min.", "r²SCAN relaxation in a fixed cell, 7 runs (116 atoms, cell with vacuum): from 2.2 min (16 k-points, 5 steps) to 4.0 min (16 k-points, 6 steps) on 16 vCPUs (AMD EPYC), summing to 21 min.", "r²SCAN single point, 10 runs: from 1.9 min (58 atoms, 288 k-points) to 4.9 min (116 atoms, 36 k-points, cell with vacuum) on 16 vCPUs (AMD EPYC), summing to 32 min.", "Together these used 19 vCPU-hours.", "These runs were for 7 cuts of its faces together."]}}